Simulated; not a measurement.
{"formula": "Mn3FeSe6", "space_group": "R3", "property": "relaxed structure and formation energy", "method": {"name": "r²SCAN", "program": "dft", "known_error": "On magnetic metals in our tests, it missed measured formation enthalpies by 0.08 eV per atom and volumes by 2% on average. Its competing phases and elements may have used any of our builds. Put on one zero, their energies agreed within 0.13 meV per atom in nine of ten, but about one magnetic run in fifty ended in another state."}, "notes": ["A learned potential took the relaxation's first steps, and DFT finished it. No distortion of lower symmetry was looked for, except any that an order of spins or orbitals brings, so the crystal may be unstable against one.", "The hull is built from a list of measured and predicted phases of these elements, in the same method. Most of those were relaxed by a learned potential and then loosely by DFT, which in a few left the potential's cell as it was.", "In our tests the cohesive energies of 22 transition metals missed by 0.4 eV per atom on average, and a compound carries its elements' errors in proportion.", "The states at the Fermi level are averaged over about 0.1 eV.", "A label such as Mn1 counts that element's sites, in the structure's order.", "Our list of phases has no other structure of this formula, so none was compared.", "Without a U, r²SCAN can turn an insulating sulfide or selenide with moments into a metal, as r²SCAN did GaV₄S₈ in our tests, though most such metals had no gap in HSE06 either.", "r²SCAN can give a metal moments that are too large, or that the real one lacks, and can choose the wrong order."], "caution": "Some of these results are doubtful; see the notes after them.", "structure": {"cell": {"a": 6.434, "c": 17.24}, "sites": [["Mn", "3a", 0, 0, 0], ["Mn", "3a", 0, 0, 0.187], ["Mn", "3a", 0, 0, 0.4999], ["Fe", "3a", 0, 0, 0.6879], ["Se", "9b", 0.018, 0.3534, 0.7588], ["Se", "9b", 0.0189, 0.6647, 0.2598]], "relaxed_in": "r²SCAN", "before_relaxation": {"source": "a calculated one from the Alexandria database", "space_group": "R3", "cell": {"a": 6.304, "c": 16.658}, "sites": [["Mn", "3a", 0, 0, 0], ["Mn", "3a", 0, 0, 0.1804], ["Mn", "3a", 0, 0, 0.4987], ["Fe", "3a", 0, 0, 0.6783], ["Se", "9b", 0.0117, 0.3358, 0.7551], ["Se", "9b", 0.018, 0.669, 0.2584]]}}, "values": {"formation_energy_eV_per_atom": -0.628, "energy_above_hull_meV_per_atom": 68, "cohesive_energy_eV_per_atom": 3.58, "band_gap_eV": 0.0, "states_at_fermi_level_per_eV_per_atom": 0.34, "unenhanced_sommerfeld_coefficient_mJ_per_K2_per_mol_of_atoms": 0.8, "density_g_per_cm3": 5.6, "volume_Å3_per_atom": 20.6, "magnetic_order": "ferrimagnetic", "kind_of_order_is_decided_in_this_method": true, "net_moment_μB_per_formula_unit": 7.0, "dimensions_of_bonding": 3, "is_polar": true, "nearest_neighbours_Å": {"Fe–Se": 2.53, "Mn–Se": 2.54}, "neighbours": {"Mn1": "6 Se (3 at 2.54 and 3 at 2.57 Å) [MnSe₆ octahedron, angles 86 to 97°]", "Mn2": "6 Se (3 at 2.55 and 3 at 2.60 Å) [MnSe₆ octahedron, angles 85 to 98°]", "Mn3": "6 Se (3 at 2.55 and 3 at 2.58 Å) [MnSe₆ octahedron, angles 85 to 97°]", "Fe": "6 Se (3 at 2.53 and 3 at 2.60 Å) [FeSe₆ octahedron, angles 85 to 99°]", "Se1": "1 Fe at 2.53 Å and 3 Mn (1 at 2.55, 1 at 2.57 and 1 at 2.60 Å)", "Se2": "3 Mn (1 at 2.54, 1 at 2.55 and 1 at 2.58 Å) and 1 Fe at 2.60 Å"}, "shortest_distances_of_other_pairs_Å": {"Mn–Mn": 3.22, "Mn–Fe": 3.24}, "lowest_mixture_of_other_formulas": [{"formula": "Mn2FeSe4", "space_group": "Fd-3m", "share_of_atoms": 0.7, "formation_energy_eV_per_atom": -0.705, "structure_is_from": "our own calculations"}, {"formula": "MnSe2", "space_group": "P-3m1", "share_of_atoms": 0.3, "formation_energy_eV_per_atom": -0.675, "structure_is_by_analogy": true}], "energy_above_that_mixture_meV_per_atom": 68}, "notes_on_the_results": {"notes": ["Through its 6 Se, Mn1 shares a face with 1 Mn, edges with 3 Fe, and corners with 9 Mn (Mn–Se–Mn 124 to 133°). Through its 6 Se, Mn2 shares a face with 1 Mn, edges with 3 Mn, and corners with 3 Mn (Mn–Se–Mn 124°) and 6 Fe. Through its 6 Se, Mn3 shares a face with 1 Fe, edges with 3 Mn, and corners with 6 Mn (Mn–Se–Mn 133°) and 3 Fe. Through its 6 Se, Fe shares a face with 1 Mn, edges with 3 Mn, and corners with 9 Mn.", "The formation energy is relative to antiferromagnetic δ-Mn (lower in r²SCAN than its usual form), ferromagnetic bcc Fe and trigonal Se.", "The MnSe₂ in the mixture lies 46 meV per atom below a measured form, which is in space group Pa-3 (COD 1010097).", "The Mn and Fe ions lie on a symmetry axis and, by a rough count from the net moment, may have their d level partly filled, and no run started from a Jahn–Teller distortion that alternates from ion to ion. So r²SCAN could have missed a gap that needs such a distortion, or an order of the orbitals or charges."]}, "run_times": {"relaxation_and_ground_state": ["The learned potential PET-OMat, first guess at the structure, which DFT may not use (10 atoms): 8 s on 4 vCPUs (AMD EPYC).", "r²SCAN single point, 3 runs (10 atoms, spin-polarised): from 82 s to 5.8 min (both of those: 4×4×4 k-mesh) on 4 vCPUs (Intel Xeon), summing to 8.8 min.", "r²SCAN single point (10 atoms, 200 k-points, spin-polarised, light settings): 18 s on 16 vCPUs (AMD EPYC).", "r²SCAN relaxation, 2 runs (10 atoms, 6×6×6 k-mesh, spin-polarised, 6 steps): 18 to 41 s each on 16 vCPUs.", "r²SCAN single point, 22 runs (10 atoms, spin-polarised, light settings): from 29 s (196 k-points) to 66 s (162 k-points) on 4 vCPUs (Intel Xeon), summing to 15 min.", "r²SCAN single point, 26 runs (spin-polarised): from 8 s (20 atoms, 98 k-points, light settings) to 62 s (10 atoms, 448 k-points) on 16 vCPUs, summing to 12 min.", "r²SCAN relaxation (10 atoms, 6×6×6 k-mesh, spin-polarised, 5 steps): 1.7 min on 16 vCPUs (AMD EPYC).", "r²SCAN single point with band energies, 2 runs (10 atoms, 448 k-points, spin-polarised): 18 s (bands at 10 k-points) and 31 s (bands at 172 k-points) on 16 vCPUs (AMD EPYC).", "Together these used 5.7 vCPU-hours."]}}